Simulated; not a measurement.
{"formula": "La2Pd5P2", "space_group": "P4/mmm", "property": "orbital make-up of the electronic states", "method": {"name": "r²SCAN, with Löwdin's projections of the states", "program": "our DFT code", "known_error": "In our tests on 61 crystals, our DFT code and VASP agreed within 0.05 eV on a centre and 1 point on a share nine times in ten, but another choice of orbitals often changes a share by 10 to 60% of itself, and typically moves a centre by 0.1 eV, or by 0.3 for an early metal's d and 0.7 for a metal's p."}, "notes": ["Our DFT code projects the states on free atoms' orbitals, made orthogonal by Löwdin's method, and our own script averages over energy, so counts and shares are approximate.", "A shell's centre is the mean energy of the middle 80% of its filled states, over all its element's atoms, and its marks are the means around their 10% and 90% points. Its count includes its share of the bonds, so a formally empty shell has one too.", "Energies are from the Fermi level, and states are counted down to −12 eV, or −17 for La 5d and P 3p. A shell may have gaps between its marks, so its centre is a mean and needn't be a level. Weight in a distant band can pull a mark far out, and the centre too.", "Densities of states are of both spins, and are converged to about 5%, except beside narrow peaks and in dips. Those at the Fermi level are averaged over about 0.1 eV, so beside a steep edge they take in its tail.", "The rest of the states lies in shells that aren't named, such as most elements' outer s, or in no orbital, as between the atoms. Most metals' empty p shells aren't projected on, so their neighbours' counts and shares take in part of that weight.", "The d shell of La is wide enough to take in part of the neighbours' states, so its weight in the filled states and at the Fermi level can be too high.", "The f shell of La is empty in the free atom, so its count is mixed in from other states, and its weight in the filled states and at the Fermi level depends much on the projection."], "structure": {"cell": {"a": 4.245, "c": 9.071}, "sites": [["La", "1a", 0, 0, 0], ["La", "1b", 0, 0, 0.5], ["Pd", "1c", 0.5, 0.5, 0], ["Pd", "4i", 0, 0.5, 0.236], ["P", "2h", 0.5, 0.5, 0.3687]], "relaxed_in": "r²SCAN", "starting_structure": "a calculated one from the Alexandria database"}, "values": {"filled_shells": {"La 5d": {"electrons_per_atom": 2.1, "centre_eV": -3.43, "lower_mark_eV": -6.9, "upper_mark_eV": -0.8}, "La 4f": {"electrons_per_atom": 0.2, "centre_eV": -3.04, "lower_mark_eV": -5.1, "upper_mark_eV": -0.9}, "Pd 4d": {"electrons_per_atom": 9.2, "centre_eV": -3.65, "lower_mark_eV": -5.3, "upper_mark_eV": -2.1}, "P 3p": {"electrons_per_atom": 3.6, "centre_eV": -4.69, "lower_mark_eV": -7.0, "upper_mark_eV": -1.2}}, "states_at_the_fermi_level_per_eV_per_atom": 0.23, "mean_states_per_eV_per_atom_in_ranges_from_the_fermi_level": {"−1.5 to 0 eV": 0.41, "−0.3 to 0 eV": 0.17, "0 to 0.3 eV": 0.38, "0 to 1.5 eV": 0.48}, "shares_at_the_fermi_level_percent": {"Pd 4d": 32, "La 5d": 25, "P 3p": 17, "La 4f": 3, "the rest": 23}, "states_at_the_fermi_level_per_eV_per_atom_of_its_element": {"La 5d": 0.25, "La 4f": 0.028, "Pd 4d": 0.13, "P 3p": 0.18}}, "ground_state": {"method": "r²SCAN", "program": "our DFT code", "energy_above_hull_meV_per_atom": 97, "magnetic_order": "none"}, "notes_on_the_results": {"notes": ["Within 1.5 eV of the Fermi level the density of states, per eV and atom and averaged over about 0.1 eV, is highest (0.79) at +1.20 eV. Within 1.5 eV of the Fermi level it is lowest (0.16) at −0.10 eV."]}, "run_times": {"this_property": ["Our DFT code, r²SCAN single point with density of states (9 atoms, 324 k-points, 2,048-point k-mesh for the density of states): 15 s on 16 vCPUs (AMD EPYC)."]}}